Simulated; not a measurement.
{"formula": "AgZn2", "space_group": "C2/m", "property": "electric field gradients and quadrupole couplings", "method": {"name": "r²SCAN", "program": "dft", "known_error": "In our tests on 74 crystals, 83 quadrupole couplings of various elements lay typically 10% from the measured ones, and within 25% four times in five, though small ones can be far off."}, "notes": ["The gradients are for atoms at rest. Vzz is the tensor's principal value of largest size. A coupling is the size of eQVzz/h, for the isotope's tabulated quadrupole moment Q (Stone, IAEA, INDC(NDS)-0833, 2021). A site's number counts its element's sites in the structure's order."], "caution": "Some of these results are doubtful; see the notes after them.", "values": {"sites": {"Ag": {"Vzz_1e21_V_per_m2": -1.42, "asymmetry": 0.79}, "Zn1": {"Vzz_1e21_V_per_m2": -0.92, "asymmetry": 0.79, "Vzz_axis": "along a (towards a neighbouring Ag)", "isotope": "67Zn", "quadrupole_coupling_size_MHz": 2.72, "highest_NQR_line_MHz": 0.743}, "Zn2": {"Vzz_1e21_V_per_m2": -0.93, "asymmetry": 0.22, "Vzz_axis": "at 47° to its shortest bond (to Zn)", "isotope": "67Zn", "quadrupole_coupling_size_MHz": 2.73, "highest_NQR_line_MHz": 0.812}}}, "structure": {"cell": {"a": 10.115, "b": 2.829, "c": 6.537, "beta": 104.28}, "sites": [["Ag", "4i", 0.0287, 0, 0.2974], ["Zn", "4i", 0.3057, 0, 0.3622], ["Zn", "4i", 0.3555, 0, 0.9722]], "relaxed_in": "r²SCAN", "starting_structure": "a calculated one from the Alexandria database"}, "ground_state": {"method": "r²SCAN", "program": "dft", "energy_above_hull_meV_per_atom": 18, "magnetic_order": "none"}, "notes_on_the_results": {"notes": ["At Zn1, a coarser mesh of k-points changes the gradient by 8%.", "At Ag, a coarser mesh of k-points may change the gradient by up to a quarter, or by 0.04 × 10²¹ V/m² where it is small.", "The remaining notes are on the crystal's structure and ground state.", "The crystal lies 18 meV per atom above another structure of this formula, one built by analogy with a form of AgBe₂, in space group Fd-3m."]}, "run_times": {"this_property": ["r²SCAN single point with electric field gradients, 2 runs (6 atoms): 14 s (2,304 k-points) and 33 s (5,120 k-points) on 16 vCPUs (AMD EPYC)."]}}